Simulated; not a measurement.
{"title": "First ligand exchange, on hydroxylated MgO(111), with 13.1 bridging OH per nm²: ZnEt₂ binds at O–H and loses Et as C₂H₆", "sort": "first ligand exchange", "process": "Steps of this sort occur in a precursor's half-cycle of atomic layer deposition. These molecules and this surface are one of many combinations that were calculated for comparison, and need not be a working process.", "equation": "O–H* + ZnEt₂ → O–ZnEt* + C₂H₆", "notation": "A star marks what is bound to the surface. Et is ethyl.", "surface": "hydroxylated MgO(111), with 13.1 bridging OH per nm²", "molecules": ["ZnEt₂, diethylzinc (DEZ)", "C₂H₆, ethane"], "series": [{"series": "on several surfaces: ZnEt₂ binds at X–H and loses Et as C₂H₆", "what_changes": "the surface", "here": "hydroxylated MgO(111), with 13.1 bridging OH per nm²"}], "method": {"slab": "The slab was cut from the bulk crystal, with 3 layers of Mg, of which the lowest is held. Both its outer planes are of OH. The cell has r²SCAN+rVV10's own lattice constants. For this record DFT relaxed all but the 36 held atoms of the slab's 108 (Mg₃₆H₂₄O₄₈), in a periodic cell of 10.28 by 10.28 Å at 120° (0.91 nm²) that is 25 Å high. Any DFT that went into making the slab beforehand, as for its lattice constants, was done in our DFT code, another plane-wave PAW code.", "dft": "Plane-wave PAW DFT in VASP 6.6.1, with a cutoff of 500 eV, the Γ point alone, Gaussian smearing of 0.01 eV and a dipole correction. Each gas is one molecule in a box, at the same cutoff. The PAW datasets are VASP's C_GW_new, H_GW, Mg, O_GW_new and Zn_GW, whose projectors are applied in real space on slabs. Structures were converged on r²SCAN+rVV10's own forces, to 0.03 eV/Å unless a doubt says otherwise, by our optimiser, in which a learned potential only chooses the next point. Each energy is then a single point from a fresh start, with its total moment held at a whole number. Where a closed shell on a slab had orbitals that polarise easily, or a narrow gap, a start with opposed moments was tried too, and a triplet if that won, if the gap was narrow or, in r²SCAN+rVV10, if one atom had filled and empty levels close together. A molecule with a small gap was tried at other total moments. Other methods began from r²SCAN+rVV10's moments, and on a slab kept an open shell's total. The lowest state is given, and that search can miss a lower one. The values in HSE06-D3(BJ), rev-vdW-DF2 and RPBE are such single points on r²SCAN+rVV10's structures, and not those methods' own minima or saddles. RPBE has no dispersion term, so can put a state that dispersion binds, as it does a large adsorbed molecule, far too high. Short launches in RPBE start each run, seed its spins, and print the charges of r²SCAN+rVV10's orbitals, which they then hold still. Their energies and forces, of which VASP can warn, aren't used.", "search": "Paths were searched with the potential PET-MAD (PET-MAD-S 1.6, learned from r²SCAN without spin), with D3(BJ) added. From 8 choices of reacting atoms it relaxed 224 poses with the bonds half made, tried to climb from 32 of them to saddles, and drove the bonds from 20 other starts, and found 40 paths, repeats included. The choices were of these sorts: at an OH bonded to three Mg, with that group's own hydrogen; at an OH bonded to three Mg, with the proton of a neighbour, an OH bonded to three Mg; at an OH bonded to three Mg, with that group's own hydrogen, from a start that also touches an OH bonded to three Mg. A second learned potential made 187 further searches for saddles and relaxed 200 poses of the adsorbed gas. The path that is given began as the second potential's proposal. 10 of the lowest paths were then tried in DFT. The record gives one that runs downhill from the gas if there is one, and otherwise the lowest, preferring those without side reactions. Each saddle has a negative curvature in DFT, and was followed down on both sides. A lower path, or another reaction altogether, may exist. Any barrier between the gas and the path's start wasn't searched for in DFT.", "zero_point_terms": "They are harmonic, from the vibrations of 20 atoms at and around the reacting bonds, with all the others held. Each is for r²SCAN+rVV10's own states, and needn't suit a method whose value is between others. None is given for a value whose free molecule isn't wholly among those atoms. DFT's are from central differences of 0.03 Å, which soften the turning of an X–H, so that a free H₂'s or HF's reads up to about 200i cm⁻¹. "}, "known_errors": ["This sort of step missed our check against measurements. Against 4 measured apparent activation energies, of silanes with silica's OH and of water with Al–CH₃, with zero-point terms added, r²SCAN+rVV10 was off by 0.27 eV on average (31% of their mean size), and too low in 2. On the same structures the error was 0.26 eV (30%) in HSE06-D3(BJ), 0.28 eV (33%) in rev-vdW-DF2, 0.48 eV (56%) in RPBE. Of 5 differences over 0.3 eV between those cases, r²SCAN+rVV10 had the right sign in 3, and was off by 0.45 eV (55%) on average. One reference was measured in supercritical CO₂, and one is our slope through two measured rates. No barrier of a metal precursor, or on a nitride, was checked. As a rough test of energies, one molecule's ligand exchanges in r²SCAN+rVV10 released this share of a whole cycle's measured heat, which includes the film's condensation: 72% for Al₂O₃. These checks, and any counts of repeated searches, are from calculations in our DFT code, another code. On our DFT code's structures for 81 cases, VASP's barriers and energies differed from that code's by a mean 0.016 eV in r²SCAN+rVV10 (1.4% of their mean size), by 0.009 eV or less in HSE06-D3(BJ) and RPBE (under 1%), and by 0.031 eV in rev-vdW-DF2 (3%). In the 38 quickest of 64 cases that were repeated whole, r²SCAN+rVV10's values differed by a median 0.013 eV (1%). But three of those searches ended with another path or site, and had values up to fourfold, or 1.5 eV, apart.", "In 97 random steps of this kind, searched with one potential, a second search with twice the tries found a path more than 0.1 eV lower, or one with no barrier, in 16, where barriers averaged 0.9 eV. Three slower ones hadn't ended, and neither search can find a mechanism that wasn't among its routes.", "In our DFT code, a finer k-mesh moved barriers and reaction energies by under 0.01 eV on average (under 1%), and by 0.17 eV at most.", "Energies are electronic ones, extrapolated to no smearing, with no zero-point, thermal or entropy terms and no spin–orbit coupling. They hold for this slab and coverage, and the slab's size wasn't varied for this case."], "reacting_bonds": {"site_and_mechanism": "at an OH bonded to three Mg, with that group's own hydrogen, from a start that also touches an OH bonded to three Mg", "bonds_to_form": ["H101–C118", "Zn109–O89"], "bonds_to_break": ["O89–H101", "Zn109–C118"], "pairs_that_the_search_drew_together": ["Zn109–O92"]}, "outcome": "One saddle was found on the path.", "values": [{"quantity": "barrier", "definition": "The energy of the saddle less that of the adsorbed complex. The path itself starts 0.09 eV above the latter, and no barrier between those two was calculated.", "eV": {"r²SCAN+rVV10": 0.7, "HSE06-D3(BJ)": 0.74, "rev-vdW-DF2": 0.75, "RPBE": 1.02}, "agreement": "The slab's 3 methods with dispersion span 0.05 eV, or 7% of r²SCAN+rVV10's value.", "zero_point_term_to_add_eV": {"r²SCAN+rVV10": -0.13}}, {"quantity": "saddle's energy from the gas", "definition": "The energy of the saddle less that of the reactants apart. It's negative where the saddle lies below the gas's level.", "eV": {"r²SCAN+rVV10": -0.05, "HSE06-D3(BJ)": -0.16, "rev-vdW-DF2": 0.24, "RPBE": 1.45}, "agreement": "The slab's 3 methods with dispersion disagree on the sign, and span 0.40 eV. RPBE, without dispersion, has the opposite sign to r²SCAN+rVV10."}, {"quantity": "reverse barrier", "definition": "The energy of the saddle less that of the path's end.", "eV": {"r²SCAN+rVV10": 1.65, "HSE06-D3(BJ)": 1.65, "rev-vdW-DF2": 1.67, "RPBE": 1.87}, "agreement": "The slab's 3 methods with dispersion span 0.02 eV, or 1% of r²SCAN+rVV10's value.", "zero_point_term_to_add_eV": {"r²SCAN+rVV10": -0.15}}, {"quantity": "largest rise", "definition": "Each method's own largest rise from one state to a later one, between the reactants and the products, among the states that it calculated. In r²SCAN+rVV10 it's from the adsorbed complex to the saddle.", "eV": {"r²SCAN+rVV10": 0.7, "HSE06-D3(BJ)": 0.74, "rev-vdW-DF2": 0.75, "RPBE": 1.45}, "agreement": "The slab's 3 methods with dispersion span 0.05 eV, or 7% of r²SCAN+rVV10's value.", "zero_point_term_to_add_eV": {"r²SCAN+rVV10": -0.13}}, {"quantity": "adsorption energy", "definition": "The energy of the adsorbed complex less that of the reactants apart. It's negative where the gas binds, before it reacts. Only places near the reacting sites were searched.", "eV": {"r²SCAN+rVV10": -0.75, "HSE06-D3(BJ)": -0.9, "rev-vdW-DF2": -0.51, "RPBE": 0.44}, "agreement": "The slab's 3 methods with dispersion agree on the sign, and span 0.39 eV, or 52% of r²SCAN+rVV10's value. RPBE, without dispersion, has the opposite sign to r²SCAN+rVV10."}, {"quantity": "reaction energy", "definition": "The energy of the products apart less that of the reactants apart. It's negative where the step releases energy. The surface after was relaxed from this path's end, and may not be in its lowest form.", "eV": {"r²SCAN+rVV10": -1.41, "HSE06-D3(BJ)": -1.46, "rev-vdW-DF2": -1.19, "RPBE": -0.62}, "agreement": "The slab's 3 methods with dispersion agree on the sign, and span 0.27 eV, or 19% of r²SCAN+rVV10's value. RPBE, without dispersion, has the same sign as r²SCAN+rVV10."}, {"quantity": "reaction energy before anything leaves", "definition": "The energy of the path's end less that of the reactants apart.", "eV": {"r²SCAN+rVV10": -1.71, "HSE06-D3(BJ)": -1.8, "rev-vdW-DF2": -1.43, "RPBE": -0.41}, "agreement": "The slab's 3 methods with dispersion agree on the sign, and span 0.37 eV, or 22% of r²SCAN+rVV10's value. RPBE, without dispersion, has the same sign as r²SCAN+rVV10."}, {"quantity": "desorption energy of what leaves", "definition": "The energy of the products apart less that of the path's end. It includes the surface's relaxation afterwards, and no barrier to it was searched for.", "eV": {"r²SCAN+rVV10": 0.29, "HSE06-D3(BJ)": 0.35, "rev-vdW-DF2": 0.24, "RPBE": -0.21}, "agreement": "The slab's 3 methods with dispersion agree on the sign, and span 0.11 eV, or 38% of r²SCAN+rVV10's value. RPBE, without dispersion, has the opposite sign to r²SCAN+rVV10.", "zero_point_term_to_add_eV": {"r²SCAN+rVV10": -0.02}}], "rate_constants": {"about": "log₁₀ of rates in s⁻¹ over one saddle at one site, by harmonic transition-state theory. Each takes its method's energies, and r²SCAN+rVV10's quantum vibrations of the atoms that the zero-point terms cover, with those under 50 cm⁻¹ raised to that. The spread is that of the methods with dispersion. It isn't the whole error, since tunnelling, other paths, anharmonic motion and the other atoms' entropy are left out. None is given where a barrier is too low for the theory, or from a molecule that the method binds by under 3kT. They haven't been checked against measurements, and aren't rates of growth or etching.", "tables": [{"of": "From the adsorbed complex over the saddle. The molecule can desorb instead, so this doesn't rank gases by how readily they react.", "rates": [{"celsius": 100, "log10_per_second": {"r²SCAN+rVV10": 4.9, "HSE06-D3(BJ)": 4.3, "rev-vdW-DF2": 4.2, "RPBE": null}, "spread_in_decades": 0.7}, {"celsius": 200, "log10_per_second": {"r²SCAN+rVV10": 6.5, "HSE06-D3(BJ)": 6.1, "rev-vdW-DF2": 6.0, "RPBE": null}, "spread_in_decades": 0.5}, {"celsius": 300, "log10_per_second": {"r²SCAN+rVV10": 7.6, "HSE06-D3(BJ)": 7.2, "rev-vdW-DF2": 7.2, "RPBE": null}, "spread_in_decades": 0.4}, {"celsius": 400, "log10_per_second": {"r²SCAN+rVV10": 8.4, "HSE06-D3(BJ)": 8.0, "rev-vdW-DF2": 8.0, "RPBE": null}, "spread_in_decades": 0.4}]}, {"of": "Backwards from the path's end over the saddle. The molecule can desorb instead, so this doesn't rank gases by how readily they react.", "rates": [{"celsius": 100, "log10_per_second": {"r²SCAN+rVV10": -8.8, "HSE06-D3(BJ)": -8.7, "rev-vdW-DF2": -9.0, "RPBE": null}, "spread_in_decades": 0.3}, {"celsius": 200, "log10_per_second": {"r²SCAN+rVV10": -4.6, "HSE06-D3(BJ)": -4.5, "rev-vdW-DF2": -4.7, "RPBE": null}, "spread_in_decades": 0.2}, {"celsius": 300, "log10_per_second": {"r²SCAN+rVV10": -1.8, "HSE06-D3(BJ)": -1.7, "rev-vdW-DF2": -1.9, "RPBE": null}, "spread_in_decades": 0.2}, {"celsius": 400, "log10_per_second": {"r²SCAN+rVV10": 0.2, "HSE06-D3(BJ)": 0.2, "rev-vdW-DF2": 0.1, "RPBE": null}, "spread_in_decades": 0.1}]}]}, "notes": ["A separate search over sites and conformers found no product of this equation alone that lies more than 0.05 eV below this path's.", "HSE06-D3(BJ)'s exact exchange is on VASP's coarser grid (PRECFOCK = Fast). "], "states": {"about": "All of these are r²SCAN+rVV10's, unless a key names another method. An atom's number is its place in the cell, and a bonded neighbour is any atom within about 1.3 times the sum of the covalent radii, which at a saddle can be a mere contact. Energies count from the surface before the step, with any arriving gas far away. An imaginary wavenumber is from DFT's curvature along a direction that the optimiser's model gave, so its size is roughly a lower limit. Stiff vibrations are the harmonic ones above 1300 cm⁻¹, of the atoms around the reacting bonds alone. A slab's gap and edges are those of the whole thin slab at its k-points, surface states and underside included, so they aren't the material's own. Where a molecule has no bound empty level, its LUMO is a state of its box. The dipole is the whole cell's, and is positive where its positive end is on top. Bader's charges are from VASP's smooth valence density, in basins that critic2 found, and in tests lay up to 0.23 e from those of our DFT code (about 6% of Si's, and 10% of H's). ", "in_order": [{"state": "the surface before the step", "is": "a minimum", "lengths_Å": {"O89–H101": 0.95}, "stiff_vibrations_per_cm": [3909, 3910], "bonded_neighbours_Å": {"O89": "H101 0.95, Mg77 2.01, Mg81 2.01, Mg74 2.01", "O92": "H104 0.95, Mg84 2.01, Mg81 2.01, Mg80 2.01", "H101": "O89 0.95"}, "bader_charges_e": {"O89": -1.44, "O92": -1.44, "H101": 0.59}, "gap_eV": {"r²SCAN+rVV10": 3.21, "HSE06-D3(BJ)": 3.84}, "band_edges_from_the_vacuum_eV": {"r²SCAN+rVV10": {"highest_filled": -3.82, "lowest_empty": -0.6}, "HSE06-D3(BJ)": {"highest_filled": -4.51, "lowest_empty": -0.67}}, "dipole_e_Å": 0.01}, {"state": "the arriving gas", "is": "a molecule of ZnC₄H₁₀", "lengths_Å": {"Zn109–C118": 1.93}, "bonded_neighbours_Å": {"Zn109": "C111 1.93, C118 1.93", "C118": "H123 1.10, H122 1.10, C117 1.53, Zn109 1.93"}, "bader_charges_e": {"Zn109": 0.74, "C118": -0.28}, "homo_lumo_gap_eV": {"r²SCAN+rVV10": 5.14, "HSE06-D3(BJ)": 5.56}}, {"state": "the adsorbed complex", "is": "a minimum off the path, the lowest that was found with the gas whole, which may lie at another site", "energy_eV": -0.75, "lengths_Å": {"Zn109–C118": 1.99, "Zn109–O91": 2.13, "Zn109–H103": 2.32}, "bonded_neighbours_Å": {"O91": "H103 0.97, Zn109 2.13, Mg77 2.14, Mg79 2.14, Mg80 2.17", "H103": "O91 0.97", "Zn109": "C118 1.99, C111 1.99, O91 2.13", "C118": "H122 1.10, H123 1.10, C117 1.54, Zn109 1.99"}, "bader_charges_e": {"O91": -1.45, "H103": 0.63, "Zn109": 0.87, "C118": -0.25, "sum over the atoms from the gas": -0.06}, "gap_eV": {"r²SCAN+rVV10": 2.99, "HSE06-D3(BJ)": 3.4}, "dipole_e_Å": -0.75, "other_bonds_since_the_reactants": "O91–Zn109 formed"}, {"state": "the path's start", "is": "a minimum", "energy_eV": -0.66, "lengths_Å": {"H101–C118": 2.79, "Zn109–O89": 2.53, "O89–H101": 0.96, "Zn109–C118": 2.02, "Zn109–O92": 2.12}}, {"state": "the saddle", "is": "a saddle", "energy_eV": -0.05, "lengths_Å": {"H101–C118": 1.55, "Zn109–O89": 2.07, "O89–H101": 1.16, "Zn109–C118": 2.37, "Zn109–O92": 2.1}, "angles_deg": {"O89–H101–C118": 168, "Zn109–C118–H101": 53, "H101–O89–Zn109": 64, "C118–Zn109–O89": 74}, "imaginary_wavenumber_per_cm": 932, "bonded_neighbours_Å": {"O89": "H101 1.16, Mg81 2.03, Mg77 2.05, Mg74 2.07, Zn109 2.07", "O92": "H104 0.97, Zn109 2.10, Mg80 2.11, Mg81 2.16, Mg84 2.21", "H101": "O89 1.16, Zn109 1.89", "Zn109": "H101 1.89, C111 1.98, C118 2.37, O89 2.07, O92 2.10", "C118": "H123 1.10, H122 1.10, C117 1.53, Zn109 2.37"}, "bader_charges_e": {"O89": -1.46, "O92": -1.43, "H101": 0.48, "Zn109": 1.04, "C118": -0.28}, "gap_eV": {"r²SCAN+rVV10": 2.27, "HSE06-D3(BJ)": 2.69}, "dipole_e_Å": -0.84}, {"state": "the path's end", "is": "a minimum", "energy_eV": -1.71, "lengths_Å": {"H101–C118": 1.1, "Zn109–O89": 1.82, "O89–H101": 2.82, "Zn109–C118": 3.61, "Zn109–O92": 2.31}, "bonded_neighbours_Å": {"O89": "Zn109 1.82, Mg74 1.99, Mg81 2.00, Mg77 2.00", "O92": "H104 0.96, Mg80 2.06, Mg81 2.08, Mg84 2.11, Zn109 2.31", "H101": "C118 1.10", "Zn109": "O89 1.82, O91 2.28, O92 2.31, C111 1.95", "C118": "H123 1.09, H101 1.10, H122 1.10, C117 1.52"}, "bader_charges_e": {"O89": -1.47, "O92": -1.43, "H101": 0.02, "Zn109": 1.01, "C118": 0.05}, "gap_eV": {"r²SCAN+rVV10": 3.24, "HSE06-D3(BJ)": 3.83}, "dipole_e_Å": -0.48, "other_bonds_since_the_reactants": "O91–Zn109 formed"}, {"state": "the surface after the step", "is": "a minimum", "lengths_Å": {"Zn109–O89": 1.82, "Zn109–O92": 2.32}, "stiff_vibrations_per_cm": [1442, 2991, 3026, 3834], "bonded_neighbours_Å": {"O89": "Zn109 1.82, Mg74 1.99, Mg77 2.00, Mg81 2.00", "O92": "H104 0.96, Mg80 2.06, Mg81 2.08, Mg84 2.11", "Zn109": "O89 1.82, C111 1.95"}, "bader_charges_e": {"O89": -1.47, "O92": -1.43, "Zn109": 0.99}, "gap_eV": {"r²SCAN+rVV10": 3.24, "HSE06-D3(BJ)": 3.79}, "band_edges_from_the_vacuum_eV": {"r²SCAN+rVV10": {"highest_filled": -4.78, "lowest_empty": -1.54}, "HSE06-D3(BJ)": {"highest_filled": -5.5, "lowest_empty": -1.71}}, "dipole_e_Å": -0.5}, {"state": "the leaving gas", "is": "a molecule of C₂H₆", "lengths_Å": {"H101–C118": 1.09}, "bonded_neighbours_Å": {"H101": "C118 1.09", "C118": "H123 1.09, H122 1.09, H101 1.09, C117 1.52"}, "bader_charges_e": {"H101": -0.07, "C118": 0.11}, "homo_lumo_gap_eV": {"r²SCAN+rVV10": 8.34, "HSE06-D3(BJ)": 8.76}}]}, "structures": {"about": "Positions in Å of the reacting groups and the atoms that hold them, with the vacuum along +z. The slab is periodic in its plane, so two bonded atoms may be printed a cell apart. The minima and saddles are r²SCAN+rVV10's.", "the path's start": "Mg74 -0.85 7.42 12.84; Mg77 1.71 5.91 12.88; Mg80 4.27 7.38 12.85; Mg81 1.71 8.91 12.84; Mg84 4.26 10.41 12.83; O89 0.92 7.43 13.99; O91 3.42 5.92 13.89; O92 3.46 8.86 14.13; H101 0.43 7.41 14.81; H104 4.33 8.99 14.55; Zn109 2.44 8.19 15.86; C110 4.82 6.44 16.92; C111 3.32 6.71 16.92; H112 5.14 5.76 17.72; H113 5.15 5.98 15.98; H114 5.40 7.36 17.05; H115 3.02 7.01 17.93; H116 2.79 5.75 16.77; C117 -0.09 8.23 17.26; C118 1.01 9.23 16.85; H119 -0.79 8.63 18.01; H120 -0.70 7.92 16.41; H121 0.34 7.32 17.69; H122 0.54 10.15 16.49; H123 1.54 9.54 17.77", "the saddle": "Mg74 -0.83 7.41 12.88; Mg77 1.68 5.93 12.89; Mg80 4.29 7.39 12.86; Mg81 1.69 8.91 12.83; Mg84 4.26 10.40 12.82; O89 0.91 7.46 14.01; O91 3.41 5.92 13.92; O92 3.42 8.82 14.12; H101 0.57 7.98 14.99; H104 4.15 9.13 14.67; Zn109 2.36 7.62 15.48; C110 4.76 6.68 17.06; C111 3.23 6.71 17.01; H112 5.15 6.23 17.98; H113 5.18 6.10 16.23; H114 5.19 7.69 16.99; H115 2.85 7.21 17.92; H116 2.85 5.68 17.09; C117 -0.39 7.42 17.13; C118 0.39 8.54 16.43; H119 -0.78 7.68 18.12; H120 -1.26 7.11 16.53; H121 0.23 6.52 17.27; H122 -0.29 9.39 16.25; H123 1.13 8.94 17.14", "the path's end": "Mg74 -0.80 7.41 12.92; Mg77 1.67 5.93 12.85; Mg80 4.30 7.41 12.85; Mg81 1.68 8.90 12.86; Mg84 4.26 10.38 12.83; O89 0.90 7.41 13.95; O91 3.40 5.97 14.01; O92 3.40 8.85 14.01; H101 -0.04 8.89 16.17; H104 3.85 9.18 14.79; Zn109 2.15 7.39 15.28; C110 4.45 7.26 17.12; C111 2.92 7.38 17.08; H112 4.84 7.24 18.15; H113 4.81 6.35 16.63; H114 4.94 8.11 16.62; H115 2.62 8.30 17.60; H116 2.47 6.57 17.66; C117 -1.29 7.52 17.27; C118 -0.60 8.87 17.11; H119 -1.80 7.45 18.24; H120 -2.05 7.37 16.49; H121 -0.57 6.71 17.20; H122 -1.31 9.70 17.10; H123 0.11 9.05 17.92"}, "run_times": ["search for the step's paths with the learned potential PET-MAD and D3(BJ) (123 atoms): 3,839 s on 16 vCPUs (AMD EPYC).", "first guesses at the step's saddles with the learned potential PET-MAD and D3(BJ) (123 atoms): 713 s on 16 vCPUs (AMD EPYC).", "searches for saddles and their ends with a learned potential, and not DFT, 3 runs (123 atoms): 29 to 69 s each on one shared H100.", "turning groups about their bonds, with no energies: 3 s on 4 vCPUs (Intel Xeon).", "relaxations with a learned potential, and not DFT, 2 runs (115 to 123 atoms): 21 to 32 s each on one shared H100.", "checks of the proposed structures with the learned potential PET-MAD and D3(BJ), 2 runs (123 atoms): 38 to 281 s each on 8 vCPUs (AMD EPYC, Intel Xeon).", "r²SCAN+rVV10 relaxation in VASP, with the learned potential PET-MAD choosing the steps, 10 runs (108 to 123 atoms): 217 to 709 s each on 32 vCPUs (AMD EPYC, Intel Xeon).", "r²SCAN+rVV10 single point in VASP, after a rough start in RPBE, 13 runs (108 to 123 atoms): 239 to 342 s each on 32 vCPUs (AMD EPYC, Intel Xeon).", "r²SCAN+rVV10 relaxation of a molecule in VASP, with the learned potential PET-MAD choosing the steps, 5 runs (8 to 15 atoms): 151 to 7,446 s each on 8 vCPUs (AMD EPYC).", "r²SCAN+rVV10 single point of a molecule in VASP, after a rough start in RPBE, 3 runs (8 to 15 atoms): 139 to 295 s each on 8 vCPUs (AMD EPYC).", "r²SCAN+rVV10 search for saddles and their ends in VASP, with the learned potential PET-MAD choosing the steps (123 atoms): 5,129 s on 32 vCPUs (AMD EPYC).", "search for the lowest product with the learned potential PET-MAD and D3(BJ) (123 atoms): 299 s on 16 vCPUs (Intel Xeon).", "rev-vdW-DF2 single point of a molecule in VASP, after a rough start in RPBE, 2 runs (8 to 15 atoms): 69 to 184 s each on 8 vCPUs (AMD EPYC, Intel Xeon).", "RPBE single point of a molecule in VASP, after a rough start in RPBE, 2 runs (8 to 15 atoms): 28 to 129 s each on 8 vCPUs (AMD EPYC).", "HSE06-D3(BJ) single point of a molecule in VASP, after a rough start in RPBE, 2 runs (8 to 15 atoms): 27 to 168 s each on 8 vCPUs (AMD EPYC).", "rev-vdW-DF2 single point in VASP, after a rough start in RPBE, 5 runs (108 to 123 atoms): 157 to 291 s each on 16 vCPUs (AMD EPYC, Intel Xeon).", "RPBE single point in VASP, after a rough start in RPBE, 5 runs (108 to 123 atoms): 119 to 259 s each on 16 vCPUs (AMD EPYC).", "HSE06-D3(BJ) single point in VASP, after a rough start in RPBE, 5 runs (108 to 123 atoms): 217 to 382 s each on 32 vCPUs (AMD EPYC, Intel Xeon).", "r²SCAN+rVV10 force constants by finite differences in VASP, 5 runs (108 to 123 atoms): 3,453 to 7,826 s each on 32 vCPUs (AMD EPYC, Intel Xeon).", "r²SCAN+rVV10 force constants by finite differences in VASP, 2 runs (8 to 15 atoms): 2,198 to 8,882 s each on 8 vCPUs (AMD EPYC, Intel Xeon)."]}